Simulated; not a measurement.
{"formula": "Ca5CdO6", "space_group": "C2/m", "property": "Bader charges", "method": {"name": "r²SCAN, with Bader's analysis of the density", "program": "our DFT code", "known_error": "In our tests on over 100 crystals, our DFT code's and VASP's mean charges of an element differed by 0.01 e in the median, and by about 0.3 e at most, in perchlorates, where our DFT code's match a calculation with all the electrons."}, "notes": ["A Bader charge is not an oxidation state: in a salt it's usually smaller, and in an alloy it also counts how the atoms share the space.", "Our own script averages the atoms' charges, and gives any maximum of the density on a bond between two like atoms of a non-metal or metalloid to those atoms.", "The remaining notes are on the crystal's structure and ground state.", "The gap in r²SCAN is typically 20 to 30% too narrow, by our tests."], "values": {"mean_charges_e": {"Ca": 1.53, "Cd": 1.16, "O": -1.47}, "mean_basin_volumes_Å3": {"Ca": 11.5, "Cd": 15.3, "O": 15.1}}, "structure": {"cell": {"a": 5.851, "b": 10.13, "c": 5.848, "beta": 109.49}, "sites": [["Ca", "2a", 0, 0, 0], ["Ca", "4g", 0, 0.3351, 0], ["Ca", "4h", 0, 0.167, 0.5], ["Cd", "2d", 0, 0.5, 0.5], ["O", "4i", 0.2477, 0, 0.7521], ["O", "8j", 0.248, 0.168, 0.248]], "relaxed_in": "r²SCAN", "starting_structure": "a calculated one from the Open Quantum Materials Database"}, "ground_state": {"method": "r²SCAN", "program": "our DFT code", "energy_above_hull_meV_per_atom": 0, "magnetic_order": "none"}, "run_times": {"this_property": ["Our DFT code, r²SCAN single point with Bader charges (12 atoms, 294 k-points): 32 s on 4 vCPUs (Intel Xeon)."]}}